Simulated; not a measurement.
{"formula": "KBOF2", "space_group": "P2_1/c", "property": "relaxed structure and formation energy", "method": {"name": "r²SCAN", "program": "dft", "known_error": "On oxides and halides in our tests, it missed measured formation enthalpies by 0.07 eV per atom and volumes by 1% on average. Its competing phases and elements may have used any of our builds. Put on one zero, their energies agreed within 0.13 meV per atom in nine of ten, but about one magnetic run in fifty ended in another state."}, "notes": ["A learned potential took the relaxation's first steps, and DFT finished it. No distortion of lower symmetry was looked for, except any that an order of spins or orbitals brings, so the crystal may be unstable against one.", "The hull is built from a list of measured and predicted phases of these elements, in the same method. Most of those were relaxed by a learned potential and then loosely by DFT, which in a few left the potential's cell as it was.", "A label such as K1 counts that element's sites, in the structure's order.", "The formation energy is relative to bcc K, α-rhombohedral B, O₂ molecules and F₂ molecules.", "Our list of phases has no other structure of this formula, so none was compared.", "The gap in r²SCAN is typically 20 to 30% too narrow, by our tests."], "values": {"formation_energy_eV_per_atom": -2.993, "energy_above_hull_meV_per_atom": 0, "cohesive_energy_eV_per_atom": 5.32, "band_gap_eV": 6.92, "gap_is_direct": true, "least_direct_gap_eV": 6.92, "density_g_per_cm3": 2.61, "volume_Å3_per_atom": 13.21, "magnetic_order": "none", "dimensions_of_bonding": 3, "is_polar": false, "nearest_neighbours_Å": {"B–O": 1.42, "B–F": 1.45, "K–F": 2.65, "K–O": 2.65}, "neighbours": {"K1": "3 O (1 at 2.73, 1 at 2.90 and 1 at 3.02 Å) and 7 F at 2.73 to 3.41 Å [1 more F at 3.72 Å]", "K2": "8 F at 2.72 to 3.03 Å and 2 O at 2.76 and 2.94 Å [1 more O at 3.55 Å]", "K3": "7 F at 2.65 to 3.05 Å and 2 O at 2.65 and 2.70 Å [1 more F at 3.38 Å]", "B1, B2 and B3": "2 O at 1.42 to 1.43 Å and 2 F at 1.45 to 1.47 Å", "O1": "2 B at 1.43 Å (121° apart) and 3 K (1 at 2.90, 1 at 2.94 and 1 at 3.02 Å)", "O2 and O3": "2 B at 1.42 to 1.43 Å (120 to 123° apart) and 2 K at 2.65 to 2.76 Å", "F1, F3 and F5": "1 B at 1.46 to 1.47 Å and 4 K at 2.65 to 3.09 Å", "F2 and F4": "1 B at 1.45 to 1.46 Å and 3 K at 2.68 to 2.78 Å", "F6": "1 B at 1.47 Å and 4 K (3 at 2.66 to 2.87 and 1 at 3.41 Å)"}, "shortest_distances_of_other_pairs_Å": {"K–B": 3.14, "K–K": 3.74}, "lowest_mixture_of_other_formulas": [{"formula": "KBF4", "space_group": "Pnma", "share_of_atoms": 0.514, "formation_energy_eV_per_atom": -3.254, "structure_is_from": "the Materials Project"}, {"formula": "K2B4O7", "space_group": "P-1", "share_of_atoms": 0.371, "formation_energy_eV_per_atom": -2.569, "structure_is_from": "the Materials Project"}, {"formula": "KF", "space_group": "Fm-3m", "share_of_atoms": 0.114, "formation_energy_eV_per_atom": -2.929, "structure_is_from": "the Materials Project"}], "energy_above_that_mixture_meV_per_atom": -30}, "measured": ["Measured at an unlisted temperature: a = 9.758 Å, b = 6.931 Å, c = 15.123 Å and β = 128.37° (Wu et al., Inorganic Chemistry, 2014; COD 4341821). The relaxed volume is 1.2% smaller. In the measured cell, the relaxed fractional coordinates put every atom within 0.11 Å of its measured place.", "Measured on K3B3O3F6 (phase not stated): density 2.861 g/cm³ (X-ray).", "Measured: volume 13.36 Å³/atom (296 K, diffraction)."], "structure": {"cell": {"a": 9.732, "b": 6.919, "c": 15.077, "beta": 128.7}, "sites": [["K", "4e", 0.1039, 0.0928, 0.431], ["K", "4e", 0.2852, 0.5664, 0.5823], ["K", "4e", 0.347, 0.7163, 0.8527], ["B", "4e", 0.0844, 0.1476, 0.1762], ["B", "4e", 0.2859, 0.1079, 0.6913], ["B", "4e", 0.346, 0.2332, 0.8654], ["O", "4e", 0.1414, 0.2386, 0.6256], ["O", "4e", 0.1999, 0.1392, 0.2967], ["O", "4e", 0.3576, 0.0828, 0.8062], ["F", "4e", 0.051, 0.549, 0.6313], ["F", "4e", 0.0896, 0.7152, 0.3665], ["F", "4e", 0.2292, 0.5818, 0.1357], ["F", "4e", 0.3431, 0.1514, 0.9531], ["F", "4e", 0.421, 0.1662, 0.6827], ["F", "4e", 0.4902, 0.6547, 0.0692]], "relaxed_in": "r²SCAN", "before_relaxation": {"source": "a measured one from the Crystallography Open Database", "space_group": "P2_1/c", "cell": {"a": 9.758, "b": 6.931, "c": 15.123, "beta": 128.37}, "sites": [["K", "4e", 0.103, 0.0947, 0.4273], ["K", "4e", 0.2807, 0.571, 0.5792], ["K", "4e", 0.3484, 0.7239, 0.8527], ["B", "4e", 0.0885, 0.1451, 0.1789], ["B", "4e", 0.2846, 0.111, 0.6891], ["B", "4e", 0.3498, 0.2338, 0.8649], ["O", "4e", 0.1399, 0.238, 0.6261], ["O", "4e", 0.2078, 0.1353, 0.2973], ["O", "4e", 0.3624, 0.0894, 0.804], ["F", "4e", 0.0529, 0.5479, 0.633], ["F", "4e", 0.0802, 0.7109, 0.3579], ["F", "4e", 0.2281, 0.5773, 0.1359], ["F", "4e", 0.3416, 0.147, 0.9482], ["F", "4e", 0.4115, 0.1703, 0.6751], ["F", "4e", 0.4869, 0.6585, 0.0669]]}}, "notes_on_the_results": {"notes": ["Its formula gives only the ratio of its atoms. Judged by their distances, some form B3O3F6 groups.", "Through its 2 O and 2 F, each B shares corners with 2 B (B–O–B 120 to 123°). That count leaves out K.", "The relaxed crystal is itself among the listed phases, one from the Materials Project, and the Materials Project or the COD lists a sample in its space group.", "No moments survive from a start with parallel spins.", "The band gap is direct, at Γ."]}, "run_times": {"relaxation_and_ground_state": ["The learned potential PET-MAD, first guess at the structure, which DFT may not use (60 atoms): 25 s on 4 vCPUs (Intel Xeon).", "r²SCAN single point, 2 runs (60 atoms): 15 s (12 k-points, spin-polarised) and 19 s (48 k-points) on 16 vCPUs (AMD EPYC).", "r²SCAN relaxation (60 atoms, 12 k-points, 5 steps): 13 s on 16 vCPUs (AMD EPYC).", "r²SCAN single point with band energies, 2 runs (60 atoms, 12 k-points): 13 s (bands at 5 k-points) and 42 s (bands at 58 k-points) on 16 vCPUs (AMD EPYC).", "Together these used 29 vCPU-minutes."]}}